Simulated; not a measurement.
{"formula": "TlYSe2", "space_group": "R-3m", "property": "relaxed structure and formation energy", "method": {"name": "r²SCAN+rVV10", "program": "our DFT code", "known_error": "On compounds with a large volume per atom in our tests, it missed measured formation enthalpies by 0.06 eV per atom and volumes by 1.7% on average. Its competing phases and elements may have used one too. Put on one zero, their energies agreed within 0.13 meV per atom in nine of ten, but about one magnetic run in fifty ended in another state."}, "notes": ["A learned potential took the relaxation's first steps, and DFT finished it. No distortion of lower symmetry was looked for, except any that an order of spins or orbitals brings, so the crystal may be unstable against one.", "The values with spin–orbit coupling rest on a further run, with no atom moved. All the others leave it out. In our tests on six compounds, our DFT code and VASP differed by 0.01 eV per atom on average in the coupling's effect on the formation energy.", "The hull is built from a list of measured and predicted phases of these elements, in the same method. Most of those were relaxed by a learned potential and then loosely by DFT, which in a few left the potential's cell as it was.", "In our tests the cohesive energies of 22 transition metals missed by 0.4 eV per atom on average, and a compound carries its elements' errors in proportion.", "Without spin–orbit coupling, which lowers free atoms of Tl, Pb, Bi and Po, the cohesive energy is too high.", "The formation energy is relative to hcp Tl, hcp Y (ferromagnetic in r²SCAN+rVV10, unlike the real metal; the moments lower that metal by about 40 meV per Y atom) and trigonal Se.", "Our list of phases has no other structure of this formula, so none was compared.", "The gap in r²SCAN+rVV10 is typically 20 to 30% too narrow, by our tests."], "values": {"formation_energy_eV_per_atom": -1.608, "energy_above_hull_meV_per_atom": 0, "cohesive_energy_eV_per_atom": 4.63, "band_gap_eV": 1.46, "gap_is_direct": false, "least_direct_gap_eV": 2.36, "density_g_per_cm3": 6.56, "volume_Å3_per_atom": 28.56, "magnetic_order": "none", "formation_energy_with_spin_orbit_eV_per_atom": -1.569, "band_gap_with_spin_orbit_eV": 1.37, "least_direct_gap_with_spin_orbit_eV": 2.2, "dimensions_of_bonding": 3, "is_polar": false, "nearest_neighbours_Å": {"Y–Se": 2.87, "Tl–Se": 3.29}, "neighbours": {"Tl": "6 Se at 3.29 Å [TlSe₆ octahedron, angles 78 to 102°]", "Y": "6 Se at 2.87 Å [YSe₆ octahedron]", "Se": "3 Y at 2.87 Å and 3 Tl at 3.29 Å"}, "lowest_mixture_of_other_formulas": [{"formula": "Tl3YSe3", "space_group": "P2_1/m", "share_of_atoms": 0.583, "formation_energy_eV_per_atom": -1.092, "structure_is_from": "Alexandria"}, {"formula": "Y2Se3", "space_group": "Fddd", "share_of_atoms": 0.417, "formation_energy_eV_per_atom": -2.192, "structure_is_from": "the Materials Project"}], "energy_above_that_mixture_meV_per_atom": -57}, "measured": ["Measured on TlYSe2 (monoclinic): density 6.34 g/cm³ (X-ray)."], "structure": {"cell": {"a": 4.141, "c": 23.077}, "sites": [["Tl", "3a", 0, 0, 0], ["Y", "3b", 0, 0, 0.5], ["Se", "6c", 0, 0, 0.2354]], "relaxed_in": "r²SCAN+rVV10", "before_relaxation": {"source": "a calculated one from the Materials Project", "space_group": "R-3m", "cell": {"a": 4.176, "c": 23.18}, "sites": [["Tl", "3a", 0, 0, 0], ["Y", "3b", 0, 0, 0.5], ["Se", "6c", 0, 0, 0.2346]]}}, "notes_on_the_results": {"notes": ["Through its 6 Se, Tl shares edges with 6 Tl and 6 Y, and corners with 6 Y. Through its 6 Se, Y shares edges with 6 Tl and 6 Y, and corners with 6 Tl.", "The relaxed crystal is itself among the listed phases, one from the Materials Project, and the Materials Project or the COD lists a sample in its space group.", "No moments survive from a start with parallel spins.", "The band gap is indirect, from the zone-boundary point k = (0, 0, 1.5) to a point near k = (0, 0.47, 1.13). The least direct gap lies at the zone-boundary point k = (0, 0, 1.5). Here k is in the reciprocal axes of the conventional cell."]}, "run_times": {"relaxation_and_ground_state": ["Our DFT code, r²SCAN+rVV10 single point, 2 runs (4 atoms): 5 s (100 k-points, spin-polarised) and 5 s (50 k-points) on 4 vCPUs (AMD EPYC).", "Our DFT code, r²SCAN+rVV10 relaxation, 2 runs (4 atoms): 6 s (100 k-points, 5 steps) and 13 s (392 k-points, 3 steps) on 4 vCPUs.", "Our DFT code, r²SCAN+rVV10 single point with band energies, 3 runs (4 atoms, 100 k-points): from 5 s (bands at 68 k-points) to 6 s (bands at 26 k-points) on 4 vCPUs, summing to 16 s.", "Our DFT code, r²SCAN+rVV10+SOC single point with band energies (4 atoms, 50 k-points, bands at 10 k-points): 8 s on 4 vCPUs (AMD EPYC).", "Together these used 3.5 vCPU-minutes."]}}